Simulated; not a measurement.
{"formula": "Sc2Co3", "space_group": "Immm", "property": "magnetic ground state among collinear orders", "method": {"name": "r²SCAN", "program": "dft", "known_error": "On metals of V to Ni other than oxides and halides in our tests, it told rightly whether a magnet has a net moment or is an antiferromagnet in 82 of 96, made strong magnets' net moments 14% too large on average, and gave moments to 13 of 22 that have no magnetic order. Its competing phases and elements may have used any of our builds. Put on one zero, their energies agreed within 0.13 meV per atom in nine of ten, but about one magnetic run in fifty ended in another state."}, "notes": ["The moments are spins alone, and a site's is that within a sphere whose radius is about 0.4 of its atom's shortest bond.", "A label such as Co1 counts that element's sites, in the structure's order.", "r²SCAN puts the magnetic metals Cr, Fe and Co too low in energy beside many of their compounds, so one that has been made can seem unstable, most of all where that element is among its competing phases.", "Plain r²SCAN's moments in the antiferromagnetic metals that we tested were about right where the measured ones are large, but 1 to 2 μB too high where those are about 2 μB or less. Plain r²SCAN also gives moments, small or large, to many metals that have no magnetic order."], "caution": "Some of these results are doubtful; see the notes after them.", "structure": {"cell": {"a": 4.042, "b": 4.742, "c": 8.005}, "sites": [["Sc", "4i", 0, 0, 0.3046], ["Co", "2b", 0, 0.5, 0.5], ["Co", "4g", 0, 0.2595, 0]], "relaxed_in": "r²SCAN", "starting_structure": "a calculated one from the Alexandria database"}, "values": {"magnetic_order": "antiferromagnetic", "kind_of_order_is_decided_in_this_method": false, "net_moment_μB_per_formula_unit": 0.0, "site_moments_μB": {"Sc": [0.13, -0.13], "Co1": [1.76, -1.76], "Co2": [1.46, -1.46]}, "list_of_orders": [{"order": "parallel spins", "energy_meV_per_magnetic_atom": 0}, {"order": "the ground state's order (spins opposed in none of the Co2–Co2 pairs at 2.28 Å, none of the Co1–Co2 pairs at 2.34 Å and all at 4.21 Å)", "energy_meV_per_magnetic_atom": 10.1}, {"order": "spins opposed in all of the Co2–Co2 pairs at 2.28 Å, none of the Co1–Co2 pairs at 2.34 Å and half at 4.21 Å", "energy_meV_per_magnetic_atom": 100}]}, "ground_state": {"method": "r²SCAN", "program": "dft", "energy_above_hull_meV_per_atom": 66}, "notes_on_the_results": {"notes": ["By their coarse meshes of k-points, the list's energies can be several meV off.", "The magnetic order is undecided, since the lowest states are too close to rank with confidence. One of them has a net moment of 3.2 μB per formula unit, and the values are for another. Spins are parallel out to 4.05 Å, and opposed in all of the Co1–Co2 pairs at 4.16 Å and in all of the Co2–Co2 pairs at 4.48 Å. The spins form alternating (001) layers, 4.0 Å apart.", "This is the lowest state found from 13 collinear starts. The list's distances and energies, per Co, are from rougher runs with fewer k-points, on the structure relaxed from parallel spins. With the two compared states relaxed and with the full k-points, this state lies 1.4 meV per Co below parallel spins. The list leaves out further states, from +140 up.", "This order ends lower than in the list, after a relaxation that strains the crystal by up to 3.6%."]}}